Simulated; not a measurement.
{"formula": "ScCu2Ga", "space_group": "Fm-3m", "property": "electron–phonon coupling and superconductivity", "method": {"name": "Harmonic phonons and their coupling to the electrons by linear response in r²SCAN, without spin–orbit coupling, and then the isotropic Eliashberg equations, with an assumed μ* of 0.13, the conventional value (arXiv:cond-mat/9604124), which we take at the phonons' root mean square energy", "program": "dft", "known_error": "In our tests on 39 superconductors it gave 0.3 to 5.5 times the measured transition temperature, and typically 1.3 times, on 20 its λ was typically 1.5 times the value inferred from experiment, and a few metals that hardly superconduct, or don't, got transitions of up to 12 K."}, "notes": ["The mesh of phonons stands for a supercell 13 Å wide. The electrons' smearing of 0.4 eV, with which the phonons were calculated, can hide a weak charge-density wave. For the sums over the Fermi surface, the phonons and their coupling were interpolated onto a much denser mesh.", "A transition temperature of zero means that none was found down to 0.1 K."], "caution": "Some of these results are doubtful; see the notes after them.", "structure": {"cell": {"a": 6.132}, "sites": [["Sc", "4a", 0, 0, 0], ["Cu", "8c", 0.25, 0.25, 0.25], ["Ga", "4b", 0.5, 0.5, 0.5]], "relaxed_in": "r²SCAN", "starting_structure": "a measured one from the Crystallography Open Database"}, "values": {"electron_phonon_coupling_lambda": 0.36, "lambda_by_the_element_that_moves": {"Sc": 0.07, "Cu": 0.22, "Ga": 0.07}, "three_lowest_branches_share_of_lambda_percent": 57, "most_strongly_coupled_share_of_the_zone_that_gives_half_of_lambda_percent": 41, "superconducting_temperature_K": 0.0, "superconducting_temperature_at_other_mu_star_K": {"0.10": 0.25, "0.16": 0}, "superconducting_temperature_anisotropic_K": 0.0, "sommerfeld_coefficient_with_phonon_enhancement_mJ_per_K2_per_mol_of_formula_units": 4.2, "states_of_both_spins_at_fermi_level_per_eV_per_atom": 0.33, "plasma_energy_eV": 5.1, "root_mean_square_fermi_speed_1e6_m_per_s": 0.66, "coupling_weighted_logarithmic_mean_phonon_energy_meV": 12, "coupling_weighted_root_mean_square_phonon_energy_meV": 17, "lambda_times_mean_square_phonon_energy_meV2": 98, "phonon_energy_below_which_half_of_lambda_lies_meV": 11, "highest_phonon_energy_meV": 34}, "ground_state": {"method": "r²SCAN", "program": "dft", "energy_above_hull_meV_per_atom": 21, "magnetic_order": "none"}, "notes_on_the_results": {"notes": ["With an eighth of the points on the mesh for the Fermi surface, λ comes out 5% lower. That is usually mostly the coarser mesh's own error, and no error bar. The full mesh's density of states is within 3% of the converged one. The phonons' own mesh wasn't refined. The phonons were calculated directly at none of the wavevectors that would double the primitive cell, so an instability there could be missed."]}, "run_times": {"this_property": ["r²SCAN single point (4 atoms, 6×6×6 k-mesh): 3 s on 4 vCPUs (Intel Xeon 6975P-C).", "r²SCAN relaxation, 2 runs (4 atoms, 4 steps): 7 s (15×15×15 k-mesh) and 10 s (9×9×9 k-mesh) on 4 vCPUs.", "r²SCAN DFPT electron–phonon coupling with its ground state, Boltzmann resistivity and Eliashberg equations (4 atoms, 9×9×9 k-mesh, 3×3×3 q-mesh, 22×22×22 fine k- and q-mesh): 8.8 min on 16 vCPUs (AMD EPYC).", "Together these used 2.4 vCPU-hours."]}}